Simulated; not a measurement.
{"formula": "ZnIn2Ga8", "space_group": "P4/mmm", "property": "plasma frequency and Fermi velocity", "method": {"name": "r²SCAN", "program": "The DFT code and BoltzTraP2 26.3.1", "known_error": "In our tests on 28 metals, its plasma frequencies missed the measured ones by 13% in the median and were mostly too high, most of all in the magnets Fe and FeSn, at 1.7 and 2.6 times the measured."}, "notes": ["BoltzTraP2 interpolated the bands from 624 irreducible k-points. The sums over the Fermi surface are at 300 K, without spin–orbit coupling. The plasma frequency is Drude's, unscreened. All electrons are taken to have one mean free path λ, which isn't calculated. Correlations that make electrons heavier are left out."], "caution": "The crystal's structure or ground state is in some doubt; see the notes after the results.", "values": {"plasma_frequency_eV": 7.65, "rms_fermi_velocity_1e5_m_per_s": 11.3, "resistivity_times_mean_free_path_1e-16_ohm_m2": 10.0, "lowest_plasma_frequency_eV": 5.83, "highest_plasma_frequency_eV": 8.42, "resistivity_times_mean_free_path_along_best_axis_1e-16_ohm_m2": 8.45, "resistivity_times_mean_free_path_along_worst_axis_1e-16_ohm_m2": 15.8}, "structure": {"cell": {"a": 3.941, "c": 14.119}, "sites": [["Zn", "1a", 0, 0, 0], ["In", "2g", 0, 0, 0.3337], ["Ga", "2e", 0, 0.5, 0.5], ["Ga", "2h", 0.5, 0.5, 0.2559], ["Ga", "4i", 0, 0.5, 0.1211]], "relaxed_in": "r²SCAN", "starting_structure": "a calculated one from the Alexandria database"}, "ground_state": {"method": "r²SCAN", "program": "dft", "energy_above_hull_meV_per_atom": 103, "magnetic_order": "none"}, "notes_on_the_results": {"notes": ["The plasma frequency is 8.42 eV in the ab plane and 5.83 along c, with a root mean square of 7.65. On their own k-mesh, these sums have 0.35 states per eV and atom at the Fermi level.", "The resistivity times λ is 8.45 × 10⁻¹⁶ Ω m² in the ab plane and 15.8 along c, with a harmonic mean of 10.0.", "The remaining notes are on the crystal's structure and ground state.", "The crystal's relaxation moved far from the starting structure."]}, "run_times": {"this_property": ["r²SCAN single point with band energies (11 atoms, 196 k-points, bands at 45 k-points): 15 s on 4 vCPUs (AMD EPYC).", "r²SCAN single point with band energies, 6 runs (11 atoms, 196 k-points): from 8 s (bands at 110 k-points) to 19 s (bands at 624 k-points) on 16 vCPUs, summing to 88 s.", "BoltzTraP2, band interpolation and Boltzmann transport, 4 runs (11 atoms, 10 bands): from 15 s (45 irreducible k-points) to 22 s (624 irreducible k-points) on 4 vCPUs (AMD EPYC), summing to 76 s.", "Together these used 30 vCPU-minutes."]}}